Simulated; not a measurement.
{"formula": "Li4Be3(PO4)3Cl", "space_group": "P-43n", "property": "relaxed structure and formation energy", "method": {"name": "r²SCAN", "program": "dft", "known_error": "On oxides and halides in our tests, it missed measured formation enthalpies by 0.07 eV per atom and volumes by 1% on average. Its competing phases and elements may have used any of our builds. Put on one zero, their energies agreed within 0.13 meV per atom in nine of ten, but about one magnetic run in fifty ended in another state."}, "notes": ["A learned potential took the relaxation's first steps, and DFT finished it. No distortion of lower symmetry was looked for, except any that an order of spins or orbitals brings, so the crystal may be unstable against one.", "The hull is built from a list of measured and predicted phases of these elements, in the same method. Most of those were relaxed by a learned potential and then loosely by DFT, which in a few left the potential's cell as it was.", "Our list of phases has no other structure of this formula, so none was compared.", "The gap in r²SCAN is typically 20 to 30% too narrow, by our tests."], "values": {"formation_energy_eV_per_atom": -2.679, "energy_above_hull_meV_per_atom": 0, "cohesive_energy_eV_per_atom": 5.43, "band_gap_eV": 7.08, "gap_is_direct": true, "least_direct_gap_eV": 7.08, "density_g_per_cm3": 2.42, "volume_Å3_per_atom": 11.19, "magnetic_order": "none", "dimensions_of_bonding": 3, "is_polar": false, "nearest_neighbours_Å": {"P–O": 1.54, "Be–O": 1.62, "Li–O": 1.97, "Li–Cl": 2.42}, "neighbours": {"Li": "3 O at 1.97 Å and 1 Cl at 2.42 Å [LiO₃Cl tetrahedron, angles 105 to 114°]", "Be": "4 O at 1.62 Å [BeO₄ tetrahedron]", "P": "4 O at 1.54 Å", "O": "1 P at 1.54 Å, 1 Be at 1.62 Å and 1 Li at 1.97 Å", "Cl": "4 Li at 2.42 Å"}, "shortest_distances_of_other_pairs_Å": {"Li–Be": 3.02, "Li–Li": 3.96}, "lowest_mixture_of_other_formulas": [{"formula": "LiBePO4", "space_group": "R3", "share_of_atoms": 0.913, "formation_energy_eV_per_atom": -2.701, "structure_is_by_analogy": true}, {"formula": "LiCl", "space_group": "Fm-3m", "share_of_atoms": 0.087, "formation_energy_eV_per_atom": -2.071, "structure_is_from": "the Materials Project"}], "energy_above_that_mixture_meV_per_atom": -33}, "measured": ["Measured at 298 K: a = 8.027 Å (Harrison et al., Acta Crystallographica C, 1994; COD 2009593). The relaxed volume is 0.5% smaller. In the measured cell, the relaxed fractional coordinates put every atom within 0.10 Å of its measured place.", "Measured: volume 11.24 Å³/atom (298 K, diffraction)."], "structure": {"cell": {"a": 8.013}, "sites": [["Li", "8e", 0.1745, 0.1745, 0.1745], ["Be", "6c", 0.25, 0.5, 0], ["P", "6d", 0.25, 0, 0.5], ["O", "24i", 0.085, 0.3649, 0.6434], ["Cl", "2a", 0, 0, 0]], "relaxed_in": "r²SCAN", "before_relaxation": {"source": "a measured one from the Crystallography Open Database", "space_group": "P-43n", "cell": {"a": 8.027}, "sites": [["Li", "8e", 0.1814, 0.1814, 0.1814], ["Be", "6c", 0.25, 0.5, 0], ["P", "6d", 0.25, 0, 0.5], ["O", "24i", 0.0855, 0.3622, 0.6428], ["Cl", "2a", 0, 0, 0]]}}, "notes_on_the_results": {"notes": ["Through its 3 O and 1 Cl, Li shares corners with 3 Li (Li–Cl–Li 109°), 3 Be and 3 P. Through its 4 O, Be shares corners with 4 Li and 4 P. Through its 4 O, P shares corners with 4 Li and 4 Be.", "The formation energy is relative to bcc Li, hcp Be, black P (measured enthalpies usually start from red P or else from white P, which lies higher), O₂ molecules and Cl₂ molecules.", "The relaxed crystal is itself among the listed phases, one from the Materials Project, and the Materials Project or the COD lists a sample in its space group.", "No moments survive from a start with parallel spins.", "The band gap is direct, at Γ."]}, "run_times": {"relaxation_and_ground_state": ["The learned potential PET-MAD, first guess at the structure, which DFT may not use (46 atoms): 23 s on 4 vCPUs (AMD EPYC).", "r²SCAN single point (46 atoms, 3×3×3 k-mesh, spin-polarised): 38 s on 4 vCPUs (AMD EPYC).", "r²SCAN single point (46 atoms, 5×5×5 k-mesh): 11 s on 16 vCPUs (AMD EPYC).", "r²SCAN relaxation (46 atoms, 3×3×3 k-mesh, 4 steps): 12 s on 16 vCPUs (AMD EPYC).", "r²SCAN single point with band energies (46 atoms, 3×3×3 k-mesh, bands at 26 k-points): 20 s on 16 vCPUs (AMD EPYC).", "r²SCAN single point with band energies (46 atoms, 3×3×3 k-mesh, bands at 3 k-points): 24 s on 4 vCPUs (AMD EPYC).", "Together these used 17 vCPU-minutes."]}}